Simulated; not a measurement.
{"material": "amorphous HfTiO₄ on InAlAs₂", "family": "amorphous insulators on silicon, germanium and other cubic channels", "design": {"channel": "InAlAs2", "host": "Ti", "guest": "Hf", "share": 0.5, "nitrogen": 0}, "what": "one periodic stack of amorphous HfTiO₄ and InAlAs₂(001), with two interfaces", "formula": "Al24Hf23In24Ti23As40O104", "method": "A stack is periodic, with two abrupt interfaces on InAlAs₂(001), and has no native oxide, interlayer, hydrogen or fixed charge. Both of the channel's faces end in Al and In. The insulator has just enough extra anions to take the electrons of the faces' cut bonds. The channel is an unstrained, ordered cell of eight atoms, and not a random alloy. The insulator was melted and quenched between the faces by the learned potential PET-MAD, with every mass set to 25 u, under restraints that keep the channel whole, its back bonds free of anions, the anions apart and the film unpolarised. Then r²SCAN relaxed it for up to about eight steps at one k-point, with the channel's inner planes held, and lined up the two sides by the potentials at their atoms. The insulator's edges are medians over 6 cells of the glass alone, which PET-MAD quenched and r²SCAN relaxed. They are from PBE0 with 1/ε∞ of exact exchange, in one snapshot of PET-MAD's zero-point and 300 K vibrations. The channel's edges are HSE06's at r²SCAN's lattice, with the valence edge raised as spin–orbit coupling raises r²SCAN's. The code is our DFT code, but for the channel's lattice and spin–orbit shift and the glass's ε∞, which are VASP's.", "check_against_measurements": {"summary": "This method failed its check, against internal photoemission from one group on 12 channels and photoemission from seven groups on silicon. Between channels, a change in the insulator's conduction edge over the channel's valence edge was 0.68 eV off (root mean square), where 0.5 was allowed and predicting no change gives 0.70. A change of insulator was 0.69 eV off for electrons, against 0.64, and 0.87 for holes, against 0.92. Without silica, both were about twice as far off as predicting no change. Against internal photoemission, the conduction edges of insulators other than silica lay 0.5 eV too low on silicon, on average, and 0.5 eV too high on germanium. Barriers for holes were 0.7 eV too high on average, and Al₂O₃'s and HfO₂'s on silicon 0.9 to 2.3 eV too high. Nine of the alloy channels weren't compared, SiGe among them. The channel's gap, which the barrier for electrons subtracts, is unchecked, as are the density, the permittivity and the bonds.", "properties": {}}, "caveats": ["The potential feels no long-range field, and it sets where the ions near the interface end up, and so the interface's dipole. Melting eight pairs again in r²SCAN moved their mean barriers by up to 0.7 eV, and the standard errors leave that out.", "A stack has a gap if r²SCAN gives it over 0.3 eV at its one k-point. The others are averaged in, and the mean is unsound if they are the majority.", "By our own rule, a cell is partly crystallised if its cations' strongest Bragg peak is over half a perfect crystal's. Glassy ones have 0.15 to 0.4 of it, and some lie between.", "The hybrid's gaps of these glasses can miss those of real films by about 2 eV either way. Silica's is 9.9 eV against a measured 8.9 (Afanas'ev and Stesmans, 2000)."], "this_stack": {"electron_barrier_ev": 0.529, "hole_barrier_ev": 3.242, "r2scan_gap_at_one_k_point_ev": 1.098}, "mean_of_all_stacks": {"electron_barrier_ev": 0.776, "hole_barrier_ev": 2.992, "percent_with_a_gap": 100.0}, "partly_crystallised": false, "strongest_bragg_peak_of_the_cations": 0.252, "mean_atom_of_the_channel_faces": {"bonds_to_insulator_anions": 2.125, "bonds_to_insulator_cations": 0.062, "bonds_along_the_face": 0.0, "share_with_under_four_bonds": 0.062}, "largest_force_left_ev_angstrom": 0.055, "quench_ps": 13.8, "structure_from_learned_potential": {"lattice_angstrom": [[11.771, 0.0, 0.0], [0.0, 11.771, 0.0], [0.0, 0.0, 31.118]], "sites_fractional": [["Al", 0.0269, 0.9785, 0.4871], ["In", 0.2188, 0.2143, 0.4698], ["Al", 0.9687, 0.4855, 0.4865], ["In", 0.242, 0.7876, 0.4631], ["Al", 0.5497, 0.0087, 0.4779], ["In", 0.7647, 0.2638, 0.4677], ["Al", 0.4967, 0.5484, 0.4927], ["In", 0.7217, 0.7052, 0.4586], ["As", 0.1069, 0.379, 0.4324], ["As", 0.3981, 0.1194, 0.4323], ["As", 0.1, 0.8956, 0.4154], ["As", 0.3816, 0.6329, 0.4301], ["As", 0.6037, 0.3815, 0.43], ["As", 0.9021, 0.1273, 0.4271], ["As", 0.6161, 0.8733, 0.4234], ["As", 0.8981, 0.6131, 0.4263], ["Al", 0.0002, 0.2543, 0.3794], ["In", 0.2607, 0.0086, 0.3774], ["Al", 0.9996, 0.7484, 0.3767], ["In", 0.2495, 0.4993, 0.3823], ["Al", 0.5051, 0.2522, 0.3808], ["In", 0.7604, 0.0103, 0.3799], ["Al", 0.4939, 0.7476, 0.3785], ["In", 0.7449, 0.4891, 0.3797], ["As", 0.1142, 0.125, 0.331], ["As", 0.3858, 0.375, 0.331], ["As", 0.1142, 0.625, 0.331], ["As", 0.3858, 0.875, 0.331], ["As", 0.6142, 0.125, 0.331], ["As", 0.8858, 0.375, 0.331], ["As", 0.6142, 0.625, 0.331], ["As", 0.8858, 0.875, 0.331], ["Al", 0.0, 0.0, 0.2837], ["In", 0.25, 0.25, 0.2837], ["Al", 0.0, 0.5, 0.2837], ["In", 0.25, 0.75, 0.2837], ["Al", 0.5, 0.0, 0.2837], ["In", 0.75, 0.25, 0.2837], ["Al", 0.5, 0.5, 0.2837], ["In", 0.75, 0.75, 0.2837], ["As", 0.1142, 0.375, 0.2364], ["As", 0.3858, 0.125, 0.2364], ["As", 0.1142, 0.875, 0.2364], ["As", 0.3858, 0.625, 0.2364], ["As", 0.6142, 0.375, 0.2364], ["As", 0.8858, 0.125, 0.2364], ["As", 0.6142, 0.875, 0.2364], ["As", 0.8858, 0.625, 0.2364], ["Al", 0.0, 0.25, 0.1891], ["In", 0.25, 0.0, 0.1891], ["Al", 0.0, 0.75, 0.1891], ["In", 0.25, 0.5, 0.1891], ["Al", 0.5, 0.25, 0.1891], ["In", 0.75, 0.0, 0.1891], ["Al", 0.5, 0.75, 0.1891], ["In", 0.75, 0.5, 0.1891], ["As", 0.1142, 0.125, 0.1419], ["As", 0.3858, 0.375, 0.1419], ["As", 0.1142, 0.625, 0.1419], ["As", 0.3858, 0.875, 0.1419], ["As", 0.6142, 0.125, 0.1419], ["As", 0.8858, 0.375, 0.1419], ["As", 0.6142, 0.625, 0.1419], ["As", 0.8858, 0.875, 0.1419], ["Al", 0.9997, 0.0013, 0.0931], ["In", 0.2604, 0.2389, 0.0968], ["Al", 0.0029, 0.4973, 0.0955], ["In", 0.2474, 0.7516, 0.0918], ["Al", 0.4955, 0.0053, 0.094], ["In", 0.7451, 0.2544, 0.0887], ["Al", 0.5041, 0.4988, 0.0926], ["In", 0.7518, 0.747, 0.0965], ["As", 0.1254, 0.3694, 0.0531], ["As", 0.3947, 0.1345, 0.0443], ["As", 0.1026, 0.8704, 0.0425], ["As", 0.3948, 0.6289, 0.0463], ["As", 0.6121, 0.3849, 0.0377], ["As", 0.898, 0.1338, 0.0425], ["As", 0.6164, 0.8748, 0.0517], ["As", 0.8872, 0.6223, 0.0507], ["Al", 0.0357, 0.2567, 0.9955], ["In", 0.2273, 0.0295, 0.0086], ["Al", 0.9764, 0.7409, 0.9951], ["In", 0.2814, 0.4715, 0.0081], ["Al", 0.5072, 0.286, 0.975], ["In", 0.7806, 0.9673, 0.0095], ["Al", 0.5314, 0.7384, 0.9994], ["In", 0.7425, 0.5344, 0.9965], ["Hf", 0.8748, 0.3262, 0.5703], ["Hf", 0.9571, 0.631, 0.5878], ["Ti", 0.7828, 0.0423, 0.5338], ["Hf", 0.7658, 0.7538, 0.8222], ["O", 0.0405, 0.2995, 0.6998], ["Ti", 0.6705, 0.6409, 0.6269], ["O", 0.7888, 0.3619, 0.7765], ["O", 0.9381, 0.601, 0.7088], ["Ti", 0.3714, 0.3501, 0.5512], ["Hf", 0.5444, 0.8567, 0.661], ["Ti", 0.0405, 0.5016, 0.935], ["O", 0.608, 0.7374, 0.7963], ["O", 0.4779, 0.3918, 0.598], ["O", 0.1219, 0.151, 0.9723], ["O", 0.6596, 0.9797, 0.6651], ["O", 0.1086, 0.0994, 0.504], ["O", 0.4437, 0.6419, 0.5336], ["O", 0.2554, 0.2465, 0.5359], ["Hf", 0.4656, 0.9967, 0.7553], ["O", 0.1862, 0.9943, 0.7061], ["O", 0.2121, 0.5781, 0.8305], ["O", 0.8156, 0.9684, 0.5911], ["O", 0.159, 0.873, 0.6362], ["O", 0.9926, 0.5683, 0.875], ["O", 0.7747, 0.1953, 0.7108], ["O", 0.2765, 0.4428, 0.5815], ["Ti", 0.4228, 0.7667, 0.5595], ["Hf", 0.0606, 0.6541, 0.8249], ["O", 0.2137, 0.6959, 0.7158], ["Ti", 0.8079, 0.5444, 0.8845], ["Hf", 0.9204, 0.2469, 0.7468], ["Hf", 0.4107, 0.9313, 0.923], ["Ti", 0.5008, 0.4976, 0.7423], ["Ti", 0.0354, 0.9883, 0.7061], ["Ti", 0.8866, 0.748, 0.7009], ["O", 0.9252, 0.4605, 0.6153], ["O", 0.4611, 0.1956, 0.7604], ["Ti", 0.0347, 0.9052, 0.8542], ["O", 0.1786, 0.4163, 0.6591], ["O", 0.3873, 0.4366, 0.8746], ["O", 0.0777, 0.6128, 0.6374], ["Hf", 0.8916, 0.1834, 0.8547], ["O", 0.5595, 0.2846, 0.9197], ["O", 0.2044, 0.4892, 0.947], ["Hf", 0.8281, 0.523, 0.7602], ["Ti", 0.2756, 0.3787, 0.9118], ["O", 0.1636, 0.0037, 0.8635], ["O", 0.2725, 0.009, 0.9422], ["O", 0.3722, 0.3538, 0.9653], ["O", 0.3651, 0.8247, 0.6771], ["O", 0.8874, 0.3694, 0.8668], ["O", 0.6252, 0.0545, 0.7728], ["O", 0.9073, 0.7817, 0.6448], ["Hf", 0.1406, 0.1473, 0.5692], ["O", 0.8145, 0.1582, 0.7973], ["O", 0.326, 0.84, 0.521], ["O", 0.1681, 0.1359, 0.6394], ["Ti", 0.6449, 0.1224, 0.9309], ["O", 0.7923, 0.7284, 0.7529], ["O", 0.6617, 0.5492, 0.7423], ["O", 0.4157, 0.0632, 0.6955], ["O", 0.2908, 0.7498, 0.5913], ["O", 0.8494, 0.1712, 0.5412], ["O", 0.5517, 0.8627, 0.7272], ["Ti", 0.1831, 0.2616, 0.6738], ["Hf", 0.8357, 0.8747, 0.9092], ["O", 0.7391, 0.1516, 0.8826], ["O", 0.9836, 0.8469, 0.7239], ["O", 0.7862, 0.6478, 0.5904], ["O", 0.9391, 0.7875, 0.8228], ["O", 0.8639, 0.4083, 0.7047], ["O", 0.7429, 0.9963, 0.9433], ["O", 0.6361, 0.5908, 0.4917], ["Hf", 0.6678, 0.2284, 0.77], ["O", 0.9134, 0.0027, 0.8634], ["O", 0.455, 0.8284, 0.9667], ["O", 0.0029, 0.3732, 0.9635], ["O", 0.5377, 0.0395, 0.9012], ["O", 0.0508, 0.9986, 0.5769], ["O", 0.932, 0.0147, 0.6579], ["Ti", 0.5893, 0.2764, 0.5899], ["O", 0.0063, 0.8398, 0.9036], ["O", 0.5163, 0.9505, 0.53], ["O", 0.0282, 0.265, 0.5818], ["O", 0.6939, 0.3389, 0.5582], ["O", 0.1284, 0.3987, 0.8829], ["O", 0.4268, 0.4203, 0.5059], ["Hf", 0.7195, 0.3502, 0.6757], ["O", 0.4951, 0.6508, 0.7147], ["O", 0.2887, 0.0668, 0.7893], ["O", 0.2678, 0.2252, 0.9003], ["O", 0.5854, 0.2415, 0.6515], ["Hf", 0.769, 0.0819, 0.6417], ["O", 0.6434, 0.1008, 0.5875], ["O", 0.6308, 0.6537, 0.9773], ["O", 0.3538, 0.85, 0.7692], ["O", 0.4186, 0.4201, 0.7015], ["Ti", 0.162, 0.1197, 0.9116], ["O", 0.6684, 0.4953, 0.6469], ["O", 0.265, 0.2357, 0.7233], ["O", 0.5483, 0.7412, 0.6089], ["O", 0.8844, 0.9601, 0.5046], ["O", 0.9919, 0.0941, 0.7424], ["Hf", 0.6222, 0.0426, 0.8389], ["O", 0.0391, 0.6325, 0.9652], ["O", 0.4555, 0.962, 0.6195], ["Ti", 0.3111, 0.2134, 0.7773], ["Ti", 0.6289, 0.7168, 0.7406], ["Hf", 0.0106, 0.4672, 0.6702], ["Hf", 0.5525, 0.372, 0.8631], ["O", 0.4966, 0.4402, 0.8012], ["Hf", 0.1839, 0.8739, 0.564], ["Ti", 0.4976, 0.0503, 0.5735], ["O", 0.3539, 0.8423, 0.8765], ["O", 0.9973, 0.5644, 0.5324], ["Ti", 0.3536, 0.726, 0.7325], ["O", 0.2739, 0.0182, 0.5824], ["O", 0.1502, 0.8102, 0.8226], ["Ti", 0.3302, 0.4878, 0.8152], ["O", 0.6925, 0.7352, 0.6753], ["O", 0.0303, 0.1762, 0.8934], ["O", 0.88, 0.3779, 0.5059], ["O", 0.6681, 0.4807, 0.8791], ["O", 0.7954, 0.2561, 0.6271], ["O", 0.8456, 0.5222, 0.9391], ["Hf", 0.2181, 0.7084, 0.6509], ["O", 0.0241, 0.7854, 0.5771], ["O", 0.5997, 0.3367, 0.7248], ["Ti", 0.3376, 0.444, 0.6348], ["O", 0.873, 0.8332, 0.973], ["O", 0.1114, 0.8625, 0.5063], ["O", 0.4677, 0.2017, 0.5593], ["O", 0.4682, 0.9841, 0.8226], ["O", 0.5943, 0.2296, 0.8296], ["O", 0.8001, 0.5851, 0.8204], ["O", 0.0065, 0.2744, 0.8064], ["O", 0.2711, 0.3491, 0.8036], ["O", 0.7884, 0.7142, 0.8878], ["Ti", 0.9532, 0.9077, 0.609], ["Hf", 0.4523, 0.2459, 0.694], ["Ti", 0.019, 0.4045, 0.8403], ["O", 0.3395, 0.5897, 0.6484], ["Hf", 0.287, 0.9156, 0.8259], ["O", 0.6692, 0.0881, 0.4935], ["O", 0.5913, 0.1575, 0.9826], ["O", 0.366, 0.5793, 0.7672], ["Hf", 0.2843, 0.9911, 0.6529], ["O", 0.7155, 0.9041, 0.854], ["O", 0.0004, 0.5163, 0.7915], ["O", 0.3378, 0.2727, 0.6472]]}, "structure_after_r2scan": {"lattice_angstrom": [[11.771, 0.0, 0.0], [0.0, 11.771, 0.0], [0.0, 0.0, 31.118]], "sites_fractional": [["Al", 0.0188, 0.9729, 0.4854], ["In", 0.2084, 0.2079, 0.4681], ["Al", 0.9581, 0.4811, 0.4872], ["In", 0.2439, 0.7858, 0.4645], ["Al", 0.5471, 0.0206, 0.4738], ["In", 0.7613, 0.2582, 0.4649], ["Al", 0.4872, 0.5384, 0.4891], ["In", 0.7132, 0.7055, 0.4618], ["As", 0.101, 0.3777, 0.4328], ["As", 0.393, 0.1251, 0.4308], ["As", 0.1026, 0.8907, 0.4162], ["As", 0.3795, 0.6336, 0.4289], ["As", 0.6037, 0.3802, 0.4296], ["As", 0.9026, 0.1246, 0.4268], ["As", 0.615, 0.8738, 0.4237], ["As", 0.8915, 0.6164, 0.4288], ["Al", 0.9988, 0.2531, 0.3788], ["In", 0.2596, 0.0076, 0.377], ["Al", 0.9977, 0.7462, 0.3773], ["In", 0.2467, 0.4975, 0.3824], ["Al", 0.5043, 0.2536, 0.3797], ["In", 0.7595, 0.0079, 0.3797], ["Al", 0.4946, 0.7487, 0.3781], ["In", 0.7454, 0.4909, 0.3799], ["As", 0.1142, 0.125, 0.331], ["As", 0.3858, 0.375, 0.331], ["As", 0.1142, 0.625, 0.331], ["As", 0.3858, 0.875, 0.331], ["As", 0.6142, 0.125, 0.331], ["As", 0.8858, 0.375, 0.331], ["As", 0.6142, 0.625, 0.331], ["As", 0.8858, 0.875, 0.331], ["Al", 0.0, 0.0, 0.2837], ["In", 0.25, 0.25, 0.2837], ["Al", 0.0, 0.5, 0.2837], ["In", 0.25, 0.75, 0.2837], ["Al", 0.5, 0.0, 0.2837], ["In", 0.75, 0.25, 0.2837], ["Al", 0.5, 0.5, 0.2837], ["In", 0.75, 0.75, 0.2837], ["As", 0.1142, 0.375, 0.2364], ["As", 0.3858, 0.125, 0.2364], ["As", 0.1142, 0.875, 0.2364], ["As", 0.3858, 0.625, 0.2364], ["As", 0.6142, 0.375, 0.2364], ["As", 0.8858, 0.125, 0.2364], ["As", 0.6142, 0.875, 0.2364], ["As", 0.8858, 0.625, 0.2364], ["Al", 0.0, 0.25, 0.1891], ["In", 0.25, 0.0, 0.1891], ["Al", 0.0, 0.75, 0.1891], ["In", 0.25, 0.5, 0.1891], ["Al", 0.5, 0.25, 0.1891], ["In", 0.75, 0.0, 0.1891], ["Al", 0.5, 0.75, 0.1891], ["In", 0.75, 0.5, 0.1891], ["As", 0.1142, 0.125, 0.1419], ["As", 0.3858, 0.375, 0.1419], ["As", 0.1142, 0.625, 0.1419], ["As", 0.3858, 0.875, 0.1419], ["As", 0.6142, 0.125, 0.1419], ["As", 0.8858, 0.375, 0.1419], ["As", 0.6142, 0.625, 0.1419], ["As", 0.8858, 0.875, 0.1419], ["Al", 0.9999, 0.0005, 0.0932], ["In", 0.2592, 0.2404, 0.0966], ["Al", 0.0016, 0.4985, 0.0955], ["In", 0.2466, 0.7524, 0.0927], ["Al", 0.4957, 0.0053, 0.0935], ["In", 0.7451, 0.2533, 0.0897], ["Al", 0.5028, 0.4988, 0.093], ["In", 0.7514, 0.7476, 0.0967], ["As", 0.1216, 0.369, 0.0527], ["As", 0.3935, 0.1349, 0.0431], ["As", 0.1012, 0.8678, 0.0424], ["As", 0.3929, 0.6292, 0.0468], ["As", 0.608, 0.3803, 0.0387], ["As", 0.8961, 0.1332, 0.0425], ["As", 0.6145, 0.8728, 0.051], ["As", 0.8852, 0.6222, 0.05], ["Al", 0.0305, 0.2565, 0.9959], ["In", 0.224, 0.0291, 0.0092], ["Al", 0.9745, 0.7395, 0.9946], ["In", 0.279, 0.4712, 0.0095], ["Al", 0.5007, 0.2783, 0.9775], ["In", 0.7772, 0.9673, 0.0094], ["Al", 0.5287, 0.7366, 0.9996], ["In", 0.7351, 0.5329, 0.9986], ["Hf", 0.8674, 0.3237, 0.5708], ["Hf", 0.9438, 0.6244, 0.5899], ["Ti", 0.775, 0.0403, 0.5331], ["Hf", 0.7607, 0.7577, 0.82], ["O", 0.0348, 0.2964, 0.7019], ["Ti", 0.6504, 0.6351, 0.624], ["O", 0.784, 0.3535, 0.778], ["O", 0.9343, 0.5944, 0.7145], ["Ti", 0.3595, 0.3451, 0.5465], ["Hf", 0.5306, 0.8538, 0.6587], ["Ti", 0.0398, 0.4978, 0.9353], ["O", 0.6034, 0.7367, 0.7942], ["O", 0.4591, 0.3928, 0.5944], ["O", 0.1186, 0.1518, 0.9724], ["O", 0.6459, 0.9774, 0.6637], ["O", 0.0992, 0.0929, 0.5039], ["O", 0.4184, 0.6135, 0.5329], ["O", 0.2444, 0.2399, 0.5345], ["Hf", 0.4543, 0.9962, 0.7548], ["O", 0.1796, 0.0044, 0.7043], ["O", 0.2032, 0.5712, 0.8331], ["O", 0.8021, 0.9665, 0.5913], ["O", 0.1507, 0.8687, 0.6377], ["O", 0.9837, 0.5634, 0.8767], ["O", 0.7661, 0.1898, 0.7111], ["O", 0.2579, 0.4399, 0.5756], ["Ti", 0.3974, 0.7329, 0.5623], ["Hf", 0.052, 0.6479, 0.8268], ["O", 0.213, 0.6821, 0.718], ["Ti", 0.8025, 0.5476, 0.8854], ["Hf", 0.9136, 0.2378, 0.7472], ["Hf", 0.4053, 0.9288, 0.9241], ["Ti", 0.4977, 0.4959, 0.7466], ["Ti", 0.031, 0.9862, 0.7053], ["Ti", 0.8993, 0.7472, 0.7062], ["O", 0.9121, 0.4577, 0.6182], ["O", 0.4525, 0.1934, 0.7609], ["Ti", 0.0305, 0.8985, 0.8543], ["O", 0.1633, 0.4117, 0.6557], ["O", 0.3821, 0.4319, 0.8764], ["O", 0.0631, 0.6133, 0.6415], ["Hf", 0.8847, 0.1775, 0.8551], ["O", 0.5515, 0.2798, 0.9215], ["O", 0.2001, 0.4849, 0.9481], ["Hf", 0.8221, 0.5119, 0.7621], ["Ti", 0.2723, 0.3721, 0.9141], ["O", 0.1578, 0.9987, 0.864], ["O", 0.2655, 0.0046, 0.9425], ["O", 0.3665, 0.3496, 0.9664], ["O", 0.3535, 0.8213, 0.6747], ["O", 0.8848, 0.3594, 0.8669], ["O", 0.6153, 0.0502, 0.7721], ["O", 0.8916, 0.7839, 0.6508], ["Hf", 0.1284, 0.1426, 0.5681], ["O", 0.8052, 0.1493, 0.7982], ["O", 0.3225, 0.83, 0.5249], ["O", 0.1644, 0.139, 0.6376], ["Ti", 0.6398, 0.1189, 0.9313], ["O", 0.7834, 0.7523, 0.7487], ["O", 0.6614, 0.5521, 0.7427], ["O", 0.4075, 0.0639, 0.6948], ["O", 0.2564, 0.727, 0.5894], ["O", 0.8417, 0.1674, 0.544], ["O", 0.5369, 0.8595, 0.7253], ["Ti", 0.175, 0.2602, 0.6736], ["Hf", 0.8305, 0.872, 0.9093], ["O", 0.7341, 0.1509, 0.8837], ["O", 0.0043, 0.8415, 0.7262], ["O", 0.7749, 0.649, 0.5919], ["O", 0.9354, 0.7845, 0.8204], ["O", 0.8552, 0.4028, 0.7057], ["O", 0.736, 0.9919, 0.9429], ["O", 0.6224, 0.5927, 0.4945], ["Hf", 0.661, 0.2223, 0.7698], ["O", 0.9084, 0.996, 0.8653], ["O", 0.4502, 0.8267, 0.9674], ["O", 0.9941, 0.3712, 0.9632], ["O", 0.5313, 0.0358, 0.9013], ["O", 0.037, 0.9948, 0.5791], ["O", 0.9204, 0.0123, 0.6591], ["Ti", 0.5741, 0.2774, 0.5896], ["O", 0.0004, 0.8273, 0.902], ["O", 0.51, 0.9671, 0.5252], ["O", 0.0216, 0.2652, 0.5813], ["O", 0.6845, 0.3417, 0.5622], ["O", 0.1237, 0.3944, 0.8845], ["O", 0.4165, 0.4069, 0.5001], ["Hf", 0.7135, 0.3484, 0.6747], ["O", 0.485, 0.6449, 0.7166], ["O", 0.2809, 0.0653, 0.7895], ["O", 0.263, 0.2205, 0.8999], ["O", 0.5733, 0.2491, 0.6508], ["Hf", 0.7584, 0.0792, 0.6422], ["O", 0.6312, 0.1046, 0.5875], ["O", 0.6275, 0.6528, 0.9764], ["O", 0.3436, 0.8505, 0.769], ["O", 0.4082, 0.4169, 0.7115], ["Ti", 0.1563, 0.1162, 0.9126], ["O", 0.6569, 0.4917, 0.6461], ["O", 0.2584, 0.2354, 0.7234], ["O", 0.5256, 0.7351, 0.6047], ["O", 0.8761, 0.9574, 0.5045], ["O", 0.9824, 0.0853, 0.7435], ["Hf", 0.6131, 0.0403, 0.8387], ["O", 0.0343, 0.6303, 0.9642], ["O", 0.4444, 0.9608, 0.6172], ["Ti", 0.3024, 0.2121, 0.7776], ["Ti", 0.6219, 0.7197, 0.7382], ["Hf", 0.0007, 0.4645, 0.6722], ["Hf", 0.5484, 0.3662, 0.8649], ["O", 0.4921, 0.4348, 0.8039], ["Hf", 0.1693, 0.867, 0.5651], ["Ti", 0.488, 0.0505, 0.5714], ["O", 0.3521, 0.8418, 0.8767], ["O", 0.9816, 0.5545, 0.5354], ["Ti", 0.3491, 0.7179, 0.7369], ["O", 0.259, 0.0125, 0.5821], ["O", 0.147, 0.8029, 0.8243], ["Ti", 0.3242, 0.4842, 0.8192], ["O", 0.66, 0.7295, 0.6707], ["O", 0.0257, 0.1718, 0.8931], ["O", 0.8699, 0.3715, 0.506], ["O", 0.666, 0.4743, 0.877], ["O", 0.7927, 0.2507, 0.6287], ["O", 0.8316, 0.5212, 0.9392], ["Hf", 0.21, 0.7045, 0.6532], ["O", 0.0052, 0.7816, 0.5797], ["O", 0.5969, 0.3346, 0.7252], ["Ti", 0.3176, 0.4407, 0.6277], ["O", 0.8726, 0.8343, 0.9726], ["O", 0.1009, 0.8581, 0.5079], ["O", 0.4548, 0.2018, 0.5577], ["O", 0.4599, 0.9826, 0.8221], ["O", 0.588, 0.225, 0.83], ["O", 0.7958, 0.5897, 0.8188], ["O", 0.0006, 0.2649, 0.8062], ["O", 0.2642, 0.3472, 0.8047], ["O", 0.7805, 0.7149, 0.8863], ["Ti", 0.938, 0.9045, 0.6101], ["Hf", 0.4432, 0.2501, 0.6957], ["Ti", 0.0158, 0.3942, 0.8409], ["O", 0.329, 0.5827, 0.6461], ["Hf", 0.2809, 0.9126, 0.827], ["O", 0.6696, 0.0954, 0.4908], ["O", 0.5915, 0.1529, 0.9836], ["O", 0.3669, 0.5852, 0.7746], ["Hf", 0.2777, 0.9877, 0.6512], ["O", 0.7103, 0.9039, 0.8525], ["O", 0.9953, 0.5068, 0.794], ["O", 0.3309, 0.2815, 0.6485]]}, "definitions": "The barrier for holes is the channel's valence edge less the insulator's, and that for electrons is the insulator's conduction edge less the channel's. By our own rule, the glass's valence edge passes over one filled level for every 20 anions, which in oxides usually puts it 0.2 to 0.7 eV under the highest, and with nitrogen can put it further. Its conduction edge passes over up to as many empty levels that are spread over fewer than ten atoms.", "run_times": ["r²SCAN and HSE06 on the channel's crystal in our DFT code (8 atoms): 322 s on 16 vCPUs (Intel Xeon).", "melt, quench and vibrations of the glass with PET-MAD, 6 runs (102 atoms): 2,140 to 2,190 s each on 4 vCPUs (AMD EPYC).", "r²SCAN relaxation of the glass in our DFT code, 6 runs (102 atoms): 198 to 529 s each on 16 vCPUs (AMD EPYC, Intel Xeon).", "levels of the glass in our DFT code, once with HSE06 and twice with dielectric-dependent PBE0, 6 runs (102 atoms): 435 to 1,007 s each on 16 vCPUs (AMD EPYC, Intel Xeon).", "melt and quench of the insulator on the channel with PET-MAD, 10 runs (238 atoms): 1,167 to 1,710 s each on 16 vCPUs (AMD EPYC).", "r²SCAN relaxation of the stack in our DFT code, 10 runs (238 atoms): 309 to 554 s each on 16 vCPUs (AMD EPYC, Intel Xeon)."]}